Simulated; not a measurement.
{"fragment": "TiBr3", "formula": "TiBr3", "face": "TiSi(210)", "about": "Part of a network of reactions for the thermal atomic layer deposition of TiSi on itself. The slab was cut from the crystal at rev-vdW-DF2's lattice (a = 6.520, b = 3.632, c = 4.994 Å), and is 8.2 Å thick, with its lowest 56% of atoms held and Si outermost. In rev-vdW-DF2 it had the lowest surface energy of 38 endings of 9 low-index faces that aren't polar, each in its smallest cell, at chemical potentials midway between those of the film's equilibria with its two neighbouring solids. In rev-vdW-DF2's tests of this slab with Cl, CO and an adatom, a finer k-mesh than the energies' moved an energy of adsorption by up to 0.005 eV (0.3%), a wider cell (where the site was the same) by 0.006 eV (0.4%), and more held layers by 0.03 eV (1.6%), where the percentages are of those energies' mean size.", "method": "Plane-wave PAW DFT. rev-vdW-DF2 made the structures and vibrations, from starts that learned potentials proposed, and r²SCAN+rVV10, optB88-vdW and RPBE are single points on those structures. optB88-vdW is close kin to rev-vdW-DF2, so their agreement shows little, and RPBE has no dispersion, so it binds large fragments too weakly. A star marks what is adsorbed. Each fragment is alone in its cell on a clean face, where a film that grows is crowded and rough. Energies are electronic, with no zero-point energy unless they say so. The slab is Ti32Si32, with its lowest 36 atoms held, in a cell of 0.97 nm² by 25 Å, with a dipole correction. Its k-mesh is 2×2 shifted for structures and 3×3 shifted for energies, which are extrapolated from a Gaussian smearing of 0.2 eV. Each energy had a search for lower electronic states. rev-vdW-DF2's also tested for a magnet, and the other methods have spin only where it found one. Free molecules and solids were relaxed in rev-vdW-DF2 too, in cells and meshes of their own, and each method has one cutoff for them and the slab. Atoms count as bonded within 1.22 times the sum of their covalent radii plus 0.1 Å, and hollows of different stacking aren't told apart. Wavenumbers are with the slab held still, so by the reduced mass the stretch of a bond to one of its atoms is too low, by up to about half where that atom is much the lighter.", "search": "The learned potential PET-MAD relaxed 112 starts, which were made by docking it at random sites. It then tried 64 changes to the lowest. Another learned potential relaxed 144 more starts. DFT relaxed 5 of the proposed structures.", "known_errors": ["Against 9 binding energies of H, O and small molecules on Ru, Rh and Ir, derived from measurements, the mean absolute error was 0.33 eV (29% of the mean size) in rev-vdW-DF2, 0.49 (43%) in r²SCAN+rVV10, 0.33 (29%) in optB88-vdW and 0.29 (25%) in RPBE. In rev-vdW-DF2, all of them were too strong. RPBE's error is mostly that of NH₃ and two alkanes, which it binds too weakly or not at all. In rev-vdW-DF2, 7 differences between them of over 0.2 eV (0.61 on average) were 25% off, and 100% had the right sign. So rev-vdW-DF2 missed our pass mark (0.2 eV and 25%, with differences under 50% off and 85% right in sign). Trends between faces are barely tested. No measured case had a halogen, a precursor or a large ligand, or was on Mo or a compound.", "In all 26 whole reactions that were checked against tabulated enthalpies (of metal halides, carbonyls and RuO₄), all four methods put the way from the gaseous precursor to the film too far uphill, by a mean 1.6 to 1.9 eV a molecule (47% to 57% of the mean size). Their spread doesn't show this error, and how it's shared among the steps is unknown.", "A random 75 early fragments were searched again, about three times as hard and from another seed. In rev-vdW-DF2 that found a state over 0.1 eV lower (3% of a mean formation energy) in 6 of them, by at most 0.8 eV. The larger ones among them had had about 50 to 65 starts on PET-MAD, where later ones have 112."], "adsorption_energy_eV": {"reaction": "TiBr3(g) → TiBr3*", "unpaired_electrons_in_the_gas": 1, "rev-vdW-DF2": -3.37, "r²SCAN+rVV10": -3.28, "optB88-vdW": -3.32, "RPBE": -1.87, "range": "1.50 eV, 51% of their mean size (0.09 eV without RPBE)", "signs": "agree"}, "formation_energy_eV": {"reaction": "Ti(solid) + 3 HBr(g) → TiBr3* + 1.5 H2(g)", "rev-vdW-DF2": -6.09, "r²SCAN+rVV10": -6.41, "optB88-vdW": -6.29, "RPBE": -4.77, "range": "1.64 eV, 28% of their mean size (0.32 eV without RPBE)", "signs": "agree"}, "desorption": {"about": "Whole, by detailed balance with an ideal gas, assuming that every collision sticks with no barrier, on 15 sites a nm². It may react sooner. The adsorbate's atoms vibrate harmonically on a rigid slab, with imaginary modes and those under 50 cm⁻¹ raised to that, which understates the entropy of what is loosely bound.", "°C": [200, 300, 400], "rev-vdW-DF2_zero_point_change_on_adsorbing_eV": 0.02, "free_energy_of_adsorption_at_10_Pa_eV": {"rev-vdW-DF2": [-1.94, -1.66, -1.38], "r²SCAN+rVV10": [-1.85, -1.57, -1.29], "optB88-vdW": [-1.89, -1.61, -1.33], "RPBE": [-0.44, -0.16, 0.12]}, "log10_rate_constant_per_s": {"rev-vdW-DF2": [-17.0, -10.9, -6.7], "r²SCAN+rVV10": [-16.0, -10.2, -6.1], "optB88-vdW": [-16.5, -10.5, -6.3], "RPBE": [-1.0, 2.2, 4.5], "range": [16.0, 13.1, 11.2], "range_without_RPBE": [1.0, 0.7, 0.6]}}, "in_rev-vdW-DF2": {"bonded": "Ti to 2 Si and 3 Ti; Br to 1 Ti (×3)", "bonds_to_the_slab_Å": {"Ti1–Si(s)": [2.51, 2.57], "Ti1–Ti(s)": [3.15, 3.24, 3.27], "Br2–Ti(s)": [2.7], "Br3–Ti(s)": [2.63], "Br4–Ti(s)": [2.88]}, "own_bonds_Å": {"Ti1–Br2": 2.48, "Ti1–Br3": 2.5, "Ti1–Br4": 2.49}, "bader_charge_e": -0.36, "bader_charges_e": {"Ti1": 1.4, "Br2": -0.59, "Br3": -0.59, "Br4": -0.59}, "work_function_eV": {"clean": 4.59, "with_it": 4.67}, "d_band_centre_of_the_bonded_atoms_when_clean_eV": 1.03, "largest_move_of_a_slab_atom_Å": 0.21, "wavenumbers_cm-1": "43 49 54 68 73 90 107 118 152 241 267 287", "poses_and_their_eV_above_it_on_the_structures_mesh": [["Ti to 2 Si and 3 Ti; Br to 1 Ti (×3)", 0.0], ["Ti to 1 Si and 2 Ti; Br to 1 Ti (×3)", 0.06]], "structure_Å": "Ti1 0.00 0.00 1.58; Br2 1.91 -1.33 2.43; Br3 0.07 2.37 2.37; Br4 -2.42 -0.24 2.11; Si(s) 0.44 0.29 -0.87; Ti(s) -2.14 0.26 -0.71; Ti(s) 2.14 -1.67 -0.24; Ti(s) -0.11 2.68 -0.24; Si(s) -0.49 -1.84 -0.15"}, "run_times": ["a search for a fragment's poses with the learned potential PET-MAD (68 atoms): 361 s on 16 vCPUs (Intel Xeon).", "relaxations with a learned potential, and not DFT (68 atoms): 17 s on one shared H100.", "rev-vdW-DF2 relaxation of a slab, 6 runs (64 to 68 atoms): 52 to 370 s each on 16 vCPUs (Intel Xeon).", "rev-vdW-DF2 single point on a slab, with a search for lower electronic states, 4 runs (64 to 68 atoms): 60 to 522 s each on 16 vCPUs (AMD EPYC, Intel Xeon).", "r²SCAN+rVV10 single point on a slab, with a search for lower electronic states, 2 runs (64 to 68 atoms): 124 to 346 s each on 16 vCPUs (Intel Xeon).", "optB88-vdW single point on a slab, with a search for lower electronic states, 2 runs (64 to 68 atoms): 26 to 72 s each on 16 vCPUs (AMD EPYC, Intel Xeon).", "RPBE single point on a slab, with a search for lower electronic states, 2 runs (64 to 68 atoms): 29 to 32 s each on 16 vCPUs (Intel Xeon).", "rev-vdW-DF2 force constants of an adsorbate by finite differences in the DFT code (68 atoms): 413 s on 16 vCPUs (Intel Xeon)."]}